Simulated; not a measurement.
{"step": "SiHI* → SiH* + I*", "face": "Mo₅Si₃(110)", "about": "Part of a network of reactions for the thermal atomic layer deposition of Mo5Si3 on itself. The slab was cut from the crystal at rev-vdW-DF2's lattice (a = 9.661, c = 4.905 Å), and is 6.8 Å thick, with its lowest 39% of atoms held and Si outermost. In rev-vdW-DF2 it had the lowest surface energy of 18 endings of 3 low-index faces that aren't polar, each in its smallest cell, at chemical potentials midway between those of the film's equilibria with its two neighbouring solids. In rev-vdW-DF2's tests of this slab with Cl, CO and an adatom, a finer k-mesh than the energies' moved an energy of adsorption by up to 0.01 eV (0.7%), a wider cell (where the site was the same) by 0.010 eV (0.5%), and more held layers by 0.11 eV (5.8%), where the percentages are of those energies' mean size.", "method": "Plane-wave PAW DFT in our DFT code. rev-vdW-DF2 made the structures and vibrations, from starts that learned potentials proposed, and r²SCAN+rVV10, optB88-vdW and RPBE are single points on those structures. optB88-vdW is close kin to rev-vdW-DF2, so their agreement shows little, and RPBE has no dispersion, so it binds large fragments too weakly. A star marks what is adsorbed. Each fragment is alone in its cell on a clean face, where a film that grows is crowded and rough. Energies are electronic, with no zero-point energy unless they say so. The slab is Mo30Si24, with its lowest 21 atoms held, in a cell of 1.01 nm² by 22.5 Å, with a dipole correction. Its k-mesh is 2×2 shifted for structures and 3×3 for energies, which are extrapolated from a Gaussian smearing of 0.2 eV. Each energy had a search for lower electronic states. rev-vdW-DF2's also tested for a magnet, and the other methods have spin only where it found one. Wavenumbers are with the slab held still, so by the reduced mass the stretch of a bond to one of its atoms is too low, by up to about half where that atom is much the lighter. Reactants and products are each at their lowest found, and apart, from runs that aren't among those timed here. Atoms count as bonded within 1.22 times the sum of their covalent radii plus 0.1 Å, and hollows of different stacking aren't told apart.", "search": "The learned potential PET-MAD began 18 scans and 40 guesses with the bonds half made, and refined the lowest, which it also tried at 24 other places. Another learned potential climbed from 32 copies of the lowest tops. DFT tried 2 of the lowest paths, and a lower one may exist. Moves between sites and conformers are taken to be faster than the step. One calculator jumped between all these structures, which is the likely cause of any warning on its trajectory's energy.", "known_errors": ["Against 15 barriers of small molecules on Ru, Rh, Ir and NiAl, derived from measurements (three are those of functionals that match molecular beams, one of them RPBE), the mean absolute error was 0.41 eV (46% of the mean size) in rev-vdW-DF2, 0.50 (55%) in r²SCAN+rVV10, 0.35 (39%) in optB88-vdW and 0.16 (18%) in RPBE. On average rev-vdW-DF2 put the 7 from the gas 0.56 eV (77%) too low, the 5 splittings on the surface 0.29 eV (31%) too low and the 3 recombinations 0.28 eV (22%) too high. In rev-vdW-DF2, 29 differences between them of over 0.2 eV (0.87 on average) were 58% off, and 86% had the right sign. So rev-vdW-DF2 missed our pass mark (0.2 eV and 25%, with differences under 50% off and 85% right in sign). RPBE met it. Trends between faces are barely tested. No measured case had a halogen, a precursor or a large ligand, or was on Mo or a silicide.", "A random 162 steps were searched again on PET-MAD alone, about three times as hard and from another seed. In rev-vdW-DF2 its top was over 0.1 eV lower (about 14% of a typical barrier) in 24, and that much higher in 11. Only 10 of the lower ones were converged saddles that lead to the products, and those were at most 0.5 eV lower.", "As a test of the program alone, VASP made r²SCAN+rVV10 single points on the same structures for 1099 steps of smaller fragments without spin. Its barriers differed from our DFT code's by a mean 0.004 eV (0.6% of their mean size), and by at most 0.03."], "outcome": "The top is a saddle that was converged on DFT's forces, with a negative curvature along its mode. DFT relaxations from its two sides gave the structures before and after it. Those could stop at 0.05 eV/Å, so either may be a shelf and no true minimum.", "top_above_the_reactants_eV": {"rev-vdW-DF2": 0.26, "r²SCAN+rVV10": 0.29, "optB88-vdW": 0.29, "RPBE": 0.37, "range": "0.11 eV, 36% of their mean size (0.03 eV without RPBE)"}, "reaction_energy_eV": {"rev-vdW-DF2": -0.65, "r²SCAN+rVV10": -0.71, "optB88-vdW": -0.6, "RPBE": -0.47, "range": "0.24 eV, 40% of their mean size (0.11 eV without RPBE)", "signs": "agree"}, "rates": {"about": "By transition-state theory, at kT/h over the highest in free energy of the top and the two sides, with no tunnelling, diffusion or count of equivalent paths. Where two fragments meet, a constant is per site, and is to be multiplied by both coverages. The adsorbate's atoms vibrate harmonically on a rigid slab, with imaginary modes and those under 50 cm⁻¹ raised to that, which understates the entropy of what is loosely bound.", "°C": [200, 300, 400], "forward": {"rev-vdW-DF2_zero_point_change_to_the_top_eV": -0.02, "rev-vdW-DF2_prefactor_over_the_top_at_300_°C_per_s": "1.8e+12", "log10_rate_constant_per_s": {"rev-vdW-DF2": [9.6, 10.1, 10.4], "r²SCAN+rVV10": [9.3, 9.8, 10.2], "optB88-vdW": [9.3, 9.9, 10.2], "RPBE": [8.5, 9.1, 9.6], "range": [1.1, 1.0, 0.8], "range_without_RPBE": [0.3, 0.3, 0.2]}}, "backward": {"rev-vdW-DF2_zero_point_change_to_the_top_eV": 0.0, "rev-vdW-DF2_prefactor_over_the_top_at_300_°C_per_s": "2.9e+12", "log10_rate_constant_per_s": {"rev-vdW-DF2": [2.7, 4.4, 5.6], "r²SCAN+rVV10": [1.9, 3.7, 5.0], "optB88-vdW": [3.0, 4.7, 5.8], "RPBE": [3.5, 5.1, 6.2], "range": [1.6, 1.4, 1.2], "range_without_RPBE": [1.1, 1.0, 0.8]}}}, "in_rev-vdW-DF2": {"apart": {"SiHI*": "Si to 2 Mo", "I*": "I to 2 Mo", "SiH*": "Si to 2 Mo and 1 Si"}, "along_the_path": {"before": {"eV_against_the_top_on_the_structures_mesh": -0.24, "parting_Si1–I3_Å": 2.52, "bonded": "Si to 2 Mo"}, "top": {"eV_against_the_top_on_the_structures_mesh": 0.0, "parting_Si1–I3_Å": 2.76, "bonded": "Si to 2 Mo and 1 Si; I to 1 Si"}, "after": {"eV_against_the_top_on_the_structures_mesh": -0.86, "parting_Si1–I3_Å": 4.35, "bonded": "Si to 2 Mo and 1 Si; I to 2 Mo"}}, "at_the_top": {"bonds_to_the_slab_Å": {"Si1–Mo(s)": [2.48, 2.48], "Si1–Si(s)": [2.88], "I3–Si(s)": [3.12]}, "own_bonds_Å": {"Si1–H2": 1.5, "Si1–I3": 2.76}, "bader_charge_e": -0.26, "bader_charges_e": {"Si1": 0.75, "H2": -0.61, "I3": -0.4}, "work_function_eV": {"clean": 4.92, "with_it": 4.94}, "d_band_centre_of_the_bonded_atoms_when_clean_eV": -0.32, "largest_move_of_a_slab_atom_Å": 0.17, "wavenumbers_cm-1": "46i 36 74 173 214 322 441 621 2079", "structure_Å": "Si1 0.00 0.00 1.13; H2 -0.35 0.33 2.55; I3 1.93 -1.79 1.97; Si(s) 1.38 -1.28 -1.06; Mo(s) 0.57 1.38 -0.86; Mo(s) -1.34 -0.67 -0.86"}}, "run_times": ["a search for a fragment's poses with the learned potential PET-MAD (57 atoms): 163 s on 16 vCPUs (Intel Xeon).", "a search for a step's saddles with the learned potential PET-MAD (57 atoms): 262 s on 16 vCPUs (Intel Xeon).", "rev-vdW-DF2 search for a saddle and its ends in our DFT code, with the learned potential PET-MAD choosing the steps (57 atoms): 353 s on 16 vCPUs (AMD EPYC).", "rev-vdW-DF2 relaxation of a slab in our DFT code (54 atoms): 20 s on 16 vCPUs (AMD EPYC).", "rev-vdW-DF2 single point on a slab in our DFT code, with a search for lower electronic states, 3 runs (54 to 57 atoms): 14 to 498 s each on 16 vCPUs (AMD EPYC, Intel Xeon).", "r²SCAN+rVV10 single point on a slab in our DFT code, with a search for lower electronic states, 2 runs (54 to 57 atoms): 96 to 105 s each on 16 vCPUs (Intel Xeon).", "optB88-vdW single point on a slab in our DFT code, with a search for lower electronic states, 2 runs (54 to 57 atoms): 19 to 97 s each on 16 vCPUs (AMD EPYC, Intel Xeon).", "RPBE single point on a slab in our DFT code, with a search for lower electronic states, 2 runs (54 to 57 atoms): 16 to 22 s each on 16 vCPUs (AMD EPYC).", "searches for saddles and their ends with a learned potential, and not DFT (57 atoms): 22 s on one shared H100.", "rev-vdW-DF2 force constants of an adsorbate by finite differences in our DFT code (57 atoms): 287 s on 16 vCPUs (Intel Xeon)."]}